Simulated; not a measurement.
{"series": "Responses to fields and strains: HfO2 with 4 X on cation sites, 2 Ti on cation sites and 2 anion vacancies, in a cell of 32 formula units, stress-free", "what_changes": "the element X", "about": "These values are gathered from the members' own records, and the series may have further members that aren't given here. A pair of members is compared in the methods that have both. The methods disagree on it if two put it in opposite orders, each by more than any stated margin, and it's otherwise too close to tell if one is within that margin. Signs are counted likewise. A percentage is null where the mean size is within the margin. Agreement between methods doesn't show that they're right.", "quantities": [{"quantity": "the polar phase's mean static permittivity", "methods_and_checks": ["DFT, for one domain at 0 K, from structures that the learned potential PET-MAD proposed. Each functional has its own relaxations. Against measurements, the static permittivity of stress-free cells in r²SCAN+rVV10 had errors of −31 to +145% (8 values) in HfO2 and its alloys and −11 to +27% (6 values) in ZrO2 and its alloys."], "members": [{"member": "Al", "note": "In r²SCAN+rVV10, r²SCAN, PBEsol and HSE06 the polar cell lies 25 to 32% of the way from the pure phase to the tetragonal phase, so its piezoelectric constants can be far from an undistorted one's.", "r²SCAN+rVV10": 26.8, "r²SCAN": 28.4, "PBEsol": 27.9, "LDA": 27.1, "HSE06": 30.3}, {"member": "Y", "note": "In every method the polar cell lies 25% of the way from the pure phase to the antipolar phase, so its piezoelectric constants can be far from an undistorted one's.", "r²SCAN+rVV10": 23.0, "r²SCAN": 23.6, "PBEsol": 24.4, "LDA": 23.3, "HSE06": 22.9}, {"member": "La", "note": "In every method the polar cell lies 31 to 33% of the way from the pure phase to the tetragonal phase, so its piezoelectric constants can be far from an undistorted one's.", "r²SCAN+rVV10": 25.6, "r²SCAN": 25.8, "PBEsol": 27.4, "LDA": 27.8, "HSE06": 24.9}, {"member": "Gd", "note": "In every method the polar cell lies 26% of the way from the pure phase to the antipolar phase, so its piezoelectric constants can be far from an undistorted one's.", "r²SCAN+rVV10": 23.2, "r²SCAN": 23.9, "PBEsol": 24.6, "LDA": 23.4, "HSE06": 23.2}], "agreement": {"margin": 0.3, "all methods": {"on_each_member's_sign": {"agree": 4, "disagree": 0}, "on_each_pair's_order": {"agree": 4, "disagree": 1, "too_close_to_tell": 1}}, "r²SCAN against r²SCAN+rVV10": {"on_each_member's_sign": {"agree": 4, "disagree": 0}, "on_each_pair's_order": {"agree": 5, "disagree": 0, "too_close_to_tell": 1}, "mean_difference": 0.775, "mean_absolute_difference_as_percent_of_the_mean_size": 3.1, "mean_absolute_difference_in_changes_between_members_as_percent_of_their_mean_size": 31.2}, "PBEsol against r²SCAN+rVV10": {"on_each_member's_sign": {"agree": 4, "disagree": 0}, "on_each_pair's_order": {"agree": 5, "disagree": 0, "too_close_to_tell": 1}, "mean_difference": 1.42, "mean_absolute_difference_as_percent_of_the_mean_size": 5.8, "mean_absolute_difference_in_changes_between_members_as_percent_of_their_mean_size": 15.2}, "LDA against r²SCAN+rVV10": {"on_each_member's_sign": {"agree": 4, "disagree": 0}, "on_each_pair's_order": {"agree": 4, "disagree": 1, "too_close_to_tell": 1}, "mean_difference": 0.75, "mean_absolute_difference_as_percent_of_the_mean_size": 3.0, "mean_absolute_difference_in_changes_between_members_as_percent_of_their_mean_size": 43.5}, "HSE06 against r²SCAN+rVV10": {"on_each_member's_sign": {"agree": 4, "disagree": 0}, "on_each_pair's_order": {"agree": 5, "disagree": 0, "too_close_to_tell": 1}, "mean_difference": 0.675, "mean_absolute_difference_as_percent_of_the_mean_size": 4.4, "mean_absolute_difference_in_changes_between_members_as_percent_of_their_mean_size": 92.0}}}, {"quantity": "the polar phase's e33, in C/m²", "methods_and_checks": ["DFT, for one domain at 0 K, from structures that the learned potential PET-MAD proposed. Each functional has its own relaxations. Signs are for an axis along the polarisation, as counted from the fluorite structure. This quantity wasn't checked against measurements in HfO2 or ZrO2."], "members": [{"member": "Al", "note": "In r²SCAN+rVV10, r²SCAN, PBEsol and HSE06 the polar cell lies 25 to 32% of the way from the pure phase to the tetragonal phase, so its piezoelectric constants can be far from an undistorted one's.", "r²SCAN": -2.09, "PBEsol": -2.31, "LDA": -2.84, "HSE06": -2.16}, {"member": "Y", "note": "In every method the polar cell lies 25% of the way from the pure phase to the antipolar phase, so its piezoelectric constants can be far from an undistorted one's.", "r²SCAN": -0.57, "PBEsol": -0.6, "LDA": -0.65, "HSE06": -0.58}, {"member": "La", "note": "In every method the polar cell lies 31 to 33% of the way from the pure phase to the tetragonal phase, so its piezoelectric constants can be far from an undistorted one's.", "r²SCAN": -0.99, "PBEsol": -1.08, "LDA": -0.56, "HSE06": -1.08}, {"member": "Gd", "note": "In every method the polar cell lies 26% of the way from the pure phase to the antipolar phase, so its piezoelectric constants can be far from an undistorted one's.", "r²SCAN": -0.63, "PBEsol": -0.65}]}, {"quantity": "the polar phase's d33 with its plane clamped, in pm/V", "methods_and_checks": ["DFT, for one domain at 0 K, from structures that the learned potential PET-MAD proposed. Each functional has its own relaxations. Signs are for an axis along the polarisation, as counted from the fluorite structure. This quantity wasn't checked against measurements in HfO2 or ZrO2."], "members": [{"member": "Al", "note": "In r²SCAN+rVV10, r²SCAN, PBEsol and HSE06 the polar cell lies 25 to 32% of the way from the pure phase to the tetragonal phase, so its piezoelectric constants can be far from an undistorted one's. The polar phase's softest strain has a modulus of 35 GPa in r²SCAN+rVV10, 24 GPa in r²SCAN, 32 GPa in PBEsol, 44 GPa in LDA and 15 GPa in HSE06, so the constants d that involve it are uncertain.", "r²SCAN": -5.84, "PBEsol": -6.96, "LDA": -8.65, "HSE06": -5.6}, {"member": "Y", "note": "In every method the polar cell lies 25% of the way from the pure phase to the antipolar phase, so its piezoelectric constants can be far from an undistorted one's.", "r²SCAN": -1.44, "PBEsol": -1.58, "LDA": -1.62, "HSE06": -1.44}, {"member": "La", "note": "In every method the polar cell lies 31 to 33% of the way from the pure phase to the tetragonal phase, so its piezoelectric constants can be far from an undistorted one's. The polar phase's softest strain has a modulus of 35 GPa in r²SCAN+rVV10, 28 GPa in r²SCAN, 20 GPa in PBEsol, 53 GPa in LDA and 22 GPa in HSE06, so the constants d that involve it are uncertain.", "r²SCAN": -3.17, "PBEsol": -4.85, "LDA": -1.43, "HSE06": -3.45}, {"member": "Gd", "note": "In every method the polar cell lies 26% of the way from the pure phase to the antipolar phase, so its piezoelectric constants can be far from an undistorted one's.", "PBEsol": -1.72, "HSE06": -1.63}]}, {"quantity": "the tetragonal phase's mean static permittivity", "methods_and_checks": ["DFT, for one domain at 0 K, from structures that the learned potential PET-MAD proposed. Each functional has its own relaxations. Against measurements, the static permittivity of stress-free cells in r²SCAN+rVV10 had errors of −31 to +145% (8 values) in HfO2 and its alloys and −11 to +27% (6 values) in ZrO2 and its alloys."], "members": [{"member": "Al", "note": "In every method the tetragonal cell has distorted with the cell's own period, and only 31 to 41% of the Hf and Zr that could have eight bonds keep them. That can halve its permittivity.", "r²SCAN+rVV10": 25.9, "r²SCAN": 27.1, "PBEsol": 28.2, "LDA": 25.8, "HSE06": 26.6}, {"member": "Y", "note": "In every method the tetragonal cell has distorted with the cell's own period, and only 41 to 46% of the Hf and Zr that could have eight bonds keep them. That can halve its permittivity.", "r²SCAN+rVV10": 28.9, "r²SCAN": 30.0, "PBEsol": 30.3, "LDA": 29.0, "HSE06": 28.7}, {"member": "La", "note": "In every method the tetragonal cell has distorted with the cell's own period, and only 26 to 31% of the Hf and Zr that could have eight bonds keep them. That can halve its permittivity.", "r²SCAN+rVV10": 30.4, "r²SCAN": 28.1, "PBEsol": 30.6, "LDA": 28.8, "HSE06": 25.0}, {"member": "Gd", "note": "In r²SCAN+rVV10 it's nearer to the cubic phase than to the tetragonal one. In every method the tetragonal cell has distorted with the cell's own period, and only 26% of the Hf and Zr that could have eight bonds keep them. That can halve its permittivity.", "r²SCAN+rVV10": 23.6, "r²SCAN": 24.1, "PBEsol": 24.6, "LDA": 23.5, "HSE06": 23.2}], "agreement": {"margin": 0.3, "all methods": {"on_each_member's_sign": {"agree": 4, "disagree": 0}, "on_each_pair's_order": {"agree": 4, "disagree": 2}}, "r²SCAN against r²SCAN+rVV10": {"on_each_member's_sign": {"agree": 4, "disagree": 0}, "on_each_pair's_order": {"agree": 5, "disagree": 1}, "mean_difference": 0.125, "mean_absolute_difference_as_percent_of_the_mean_size": 4.7, "mean_absolute_difference_in_changes_between_members_as_percent_of_their_mean_size": 47.4}, "PBEsol against r²SCAN+rVV10": {"on_each_member's_sign": {"agree": 4, "disagree": 0}, "on_each_pair's_order": {"agree": 5, "disagree": 0, "too_close_to_tell": 1}, "mean_difference": 1.23, "mean_absolute_difference_as_percent_of_the_mean_size": 4.5, "mean_absolute_difference_in_changes_between_members_as_percent_of_their_mean_size": 28.6}, "LDA against r²SCAN+rVV10": {"on_each_member's_sign": {"agree": 4, "disagree": 0}, "on_each_pair's_order": {"agree": 5, "disagree": 0, "too_close_to_tell": 1}, "mean_difference": -0.425, "mean_absolute_difference_as_percent_of_the_mean_size": 1.7, "mean_absolute_difference_in_changes_between_members_as_percent_of_their_mean_size": 21.8}, "HSE06 against r²SCAN+rVV10": {"on_each_member's_sign": {"agree": 4, "disagree": 0}, "on_each_pair's_order": {"agree": 4, "disagree": 2}, "mean_difference": -1.32, "mean_absolute_difference_as_percent_of_the_mean_size": 6.2, "mean_absolute_difference_in_changes_between_members_as_percent_of_their_mean_size": 79.1}}}, {"quantity": "the monoclinic phase's mean static permittivity", "methods_and_checks": ["DFT, for one domain at 0 K, from structures that the learned potential PET-MAD proposed. Each functional has its own relaxations. Against measurements, the static permittivity of stress-free cells in r²SCAN+rVV10 had errors of −31 to +145% (8 values) in HfO2 and its alloys and −11 to +27% (6 values) in ZrO2 and its alloys."], "members": [{"member": "Al", "r²SCAN+rVV10": 17.5, "r²SCAN": 18.0, "PBEsol": 18.3, "LDA": 17.4, "HSE06": 17.6}, {"member": "Y", "r²SCAN+rVV10": 18.1, "r²SCAN": 18.8, "PBEsol": 18.9, "LDA": 17.9, "HSE06": 19.1}, {"member": "La", "r²SCAN+rVV10": 20.6, "r²SCAN": 21.1, "PBEsol": 22.1, "LDA": 20.6, "HSE06": 20.3}, {"member": "Gd", "r²SCAN+rVV10": 18.6, "r²SCAN": 19.6, "PBEsol": 19.4, "LDA": 18.2, "HSE06": 18.8}], "agreement": {"margin": 0.2, "all methods": {"on_each_member's_sign": {"agree": 4, "disagree": 0}, "on_each_pair's_order": {"agree": 5, "disagree": 1}}, "r²SCAN against r²SCAN+rVV10": {"on_each_member's_sign": {"agree": 4, "disagree": 0}, "on_each_pair's_order": {"agree": 6, "disagree": 0}, "mean_difference": 0.675, "mean_absolute_difference_as_percent_of_the_mean_size": 3.6, "mean_absolute_difference_in_changes_between_members_as_percent_of_their_mean_size": 17.3}, "PBEsol against r²SCAN+rVV10": {"on_each_member's_sign": {"agree": 4, "disagree": 0}, "on_each_pair's_order": {"agree": 6, "disagree": 0}, "mean_difference": 0.975, "mean_absolute_difference_as_percent_of_the_mean_size": 5.2, "mean_absolute_difference_in_changes_between_members_as_percent_of_their_mean_size": 21.4}, "LDA against r²SCAN+rVV10": {"on_each_member's_sign": {"agree": 4, "disagree": 0}, "on_each_pair's_order": {"agree": 6, "disagree": 0}, "mean_difference": -0.175, "mean_absolute_difference_as_percent_of_the_mean_size": 0.9, "mean_absolute_difference_in_changes_between_members_as_percent_of_their_mean_size": 13.3}, "HSE06 against r²SCAN+rVV10": {"on_each_member's_sign": {"agree": 4, "disagree": 0}, "on_each_pair's_order": {"agree": 5, "disagree": 1}, "mean_difference": 0.25, "mean_absolute_difference_as_percent_of_the_mean_size": 2.1, "mean_absolute_difference_in_changes_between_members_as_percent_of_their_mean_size": 40.8}}}]}